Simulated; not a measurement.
{"formula": "RbMnSbI6", "space_group": "P312", "property": "band gap", "method": {"name": "HSE06, without phonons or spin–orbit coupling, but for the values that name the coupling", "program": "dft", "known_error": "We have no test on such magnets, and in our tests on 44 magnetic insulators of 3d metals HSE06 missed the measured gap by 0.7 eV on average."}, "notes": ["Whether the gap is direct is judged in the zone of the magnetic cell, which is twice as large as the crystal's primitive cell and folds its bands.", "Excitations within a partly filled d shell can absorb light far below this gap.", "That is with the moments along c, and is only an estimate, since a magnet's band edges may be other states in the two methods.", "The remaining notes are on the crystal's structure and ground state.", "r²SCAN+U+rVV10 can choose the wrong magnetic order, or give one to a crystal that really has none."], "caution": "The crystal's structure or ground state is in some doubt; see the notes after the results.", "values": {"band_gap_eV": 3.07, "gap_type": "direct", "least_direct_gap_eV": 3.07, "band_gap_with_spin_orbit_eV": 2.69, "sizes_of_the_largest_moments_within_atomic_spheres_μB": {"Mn": 4.63}}, "structure": {"cell": {"a": 7.66, "c": 7.75}, "sites": [["Rb", "1a", 0, 0, 0], ["Mn", "1d", "1/3", "2/3", 0.5], ["Sb", "1f", "2/3", "1/3", 0.5], ["I", "6l", 0.0112, 0.377, 0.7225]], "relaxed_in": "r²SCAN+U+rVV10 (U = 1.7 eV on Mn)", "starting_structure": "a calculated one from the Alexandria database"}, "ground_state": {"method": "r²SCAN+U+rVV10", "program": "dft", "energy_above_hull_meV_per_atom": 48, "band_gap_eV": 2.66, "band_gap_with_spin_orbit_eV": 2.28, "magnetic_order": "antiferromagnetic"}, "notes_on_the_results": {"notes": ["The gap with spin–orbit coupling is HSE06's, less the 0.38 eV that the coupling takes from the gap in r²SCAN+U+rVV10 on this structure.", "The remaining notes are on the crystal's structure and ground state.", "The spins lie 7.7 Å or more apart and hardly couple, so they would be paramagnetic at all but the lowest temperatures.", "The ground state's band edges weren't searched for again with spin–orbit coupling, so its gap with that may be too wide."]}, "run_times": {"this_property": ["HSE06 single point with band energies (18 atoms, 12 k-points, bands at 6 k-points, spin-polarised): 3.7 min on 32 vCPUs (Intel Xeon).", "PBEsol+U single point (18 atoms, 4 k-points, spin-polarised): 12 s on 4 vCPUs (AMD EPYC).", "HSE06 single point (18 atoms, 12 k-points, spin-polarised): 54 s on 32 vCPUs (Intel Xeon).", "Together these used 2.4 vCPU-hours."]}}